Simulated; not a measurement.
{"subject": "Diffusion of Zn along the coincidence interface of Cu(111) with two sheets of graphene", "series": ["Solutes and the host's own atoms diffusing along the coincidence interface of Cu(111) with two sheets of graphene, in which the moving element changes", "Diffusion of Zn along interfaces of Cu (fcc), in which the liner or cap changes"], "method": "Plane-wave PAW r²SCAN+rVV10, at a cutoff of 450 eV, with no spin–orbit coupling, zero-point energy, tunnelling or entropy. The periodic cell has 136 sites and one defect, 8.7 Å from its images. Its size is fixed, as are the atoms at its second interface, 15.5 Å away through the Cu and 6.6 Å on the other side. The sheets were kept from sliding as a whole. The perfect crystal's cell has 108 sites, and meshes that are about as dense. A learned potential proposed the defect's forms and the hops between them, some of several atoms at once, from 4.5 Å into the Cu, where heights are negative, to 1.0 Å beyond the interface. The guest wasn't tried on the sites of the C or inside that, where it may lie lower. An optimiser of ours then relaxed on r²SCAN+rVV10's forces the forms that might be lowest, and the forms and saddles of the lowest routes, aiming at 0.03 eV/Å, on 6 k-points and with a Gaussian smearing of 0.25 eV. Those runs had no spin. Hops in which atoms pass from site to site in a ring round the cell were left out. Each relaxed hop was traced from end to end, in steps that move no atom by more than about 1 Å, so a short one may have no points but its ends and its top. No frequencies were calculated. Each energy is a single point on 36 k-points, with a search for lower electronic states, extrapolated from a smearing of 0.15 eV. There the program solves a few k-points and interpolates to the rest, and the search's trials take a coarser mesh. The other methods are such single points on r²SCAN+rVV10's deciding structures, on 36 k-points, scaled to their own volume of Cu: rev-vdW-DF2 (390 eV, lengths × 1.0138) and RPBE+D4 (390 eV, lengths × 0.998). Lengths, charges and moments are r²SCAN+rVV10's. A route is a chain of hops that carries Zn on without end, at least partly along the named direction, and its migration barrier is its highest point over that defect's lowest form. A guest and its vacancy or extra atom travel together, within about half the cell's width, so routes on which they part are left out. Each activation energy counts from the lowest state in its own cell, so where the interface binds the mover it can have a higher one than the crystal and still carry more. An activation energy adds the cost of forming that defect from the lowest state of Zn in the same cell, with the host's atoms taken from or given to the perfect crystal.", "known_errors": "In random cases without a gap, a second search, twice as hard and on another potential, changed the easiest direction's value by 0.03 eV on average (2% of the mean value), and by over 0.1 eV in 4 of 32, and the other direction's by 0.02 eV on average (1% of the mean value), and by over 0.1 eV in 3 of 32. In tests, mostly of metals' grain boundaries, a new search in a cell of about twice the area changed the easiest direction's value by 0.15 eV on average (8% of the mean value), and by over 0.1 eV in 7 of 12, and the other direction's by 0.13 eV on average (6% of the mean value), and by over 0.1 eV in 3 of 11. One ordered boundary or interface at 0 K isn't a real one, which is more disordered and has many routes.", "lab_check": "This sort missed its lab check, of activation energies along wires' interfaces. Differences between liners or caps were off by 0.39 eV, or 128% of their measured size. Real liners and caps are often amorphous, and ours are crystals.", "clean_interface": {"method": "r²SCAN+rVV10", "surface_cells_of_wire_and_partner": [12, 13], "angle_between_their_shortest_lattice_vectors_deg": 16.1, "wire_strain_percent": 0, "partner_principal_strains_percent": [-1.5, -1.5], "wire_thickness_A": 15.5, "partner_thickness_A": 6.6, "wire_atoms_in_a_full_layer": 12, "wire_atoms_added_at_the_interface": 0, "wires_outer_layers": [{"atoms": 12, "spacing_from_the_partners_first_layer_A": 3.26}], "pairs_across_the_interface": {"Cu-C": {"shortest_A": 3.28}}, "work_of_separation_J_m2": 0.49, "work_of_parting_one_layer_within_the_wire_J_m2": 3.25, "found_by": "learned potentials' searches over translations and the number of the wire's atoms, with the lowest forms relaxed in r²SCAN+rVV10. The orientation and termination were chosen, and the interface was kept sharp."}, "doubts": ["Some of these results are doubtful; see the notes after them."], "in_the_perfect_crystal": [{"defect": "Zn on a site", "searched": {"PET-MAD": {"starts": 5, "forms": 1}, "r²SCAN+rVV10": {"forms": 1}}, "forms": [{"form": "A", "Zn": {"neighbours_A": {"Cu": [2.53, 2.53, 2.53, 2.53, 2.53, 2.53, 2.53, 2.53, 2.53, 2.53, 2.53, 2.53]}, "next_atom_beyond_those_A": 3.56, "Voronoi_volume_A3": 11.5, "from_the_nearest_Cu_site_A": 0.0, "Bader_charge_e": 0.24}, "over_the_lowest_form_eV": {"r²SCAN+rVV10": 0.0}}], "lowest_form_over_the_lowest_state_of_Zn_here_eV": {"r²SCAN+rVV10": 0.0, "rev-vdW-DF2": 0.0, "RPBE+D4": 0.0}}, {"defect": "Zn in place of Cu, with one Cu vacancy", "searched": {"PET-MAD": {"starts": 20, "forms": 9, "paths": 24}, "r²SCAN+rVV10": {"forms": 9, "paths": 2, "further_tops_looked_at": 10}}, "forms": [{"form": "A", "Zn": {"neighbours_A": {"Cu": [2.49, 2.49, 2.49, 2.49, 2.52, 2.52, 2.55, 2.55, 2.55, 2.56, 2.59]}, "next_atom_beyond_those_A": 3.48, "Voronoi_volume_A3": 12.4, "from_the_nearest_Cu_site_A": 0.07, "Bader_charge_e": 0.24}, "emptiest_Cu_site_before_it_was_emptied": {"neighbours_A": {"Cu": [2.52, 2.52, 2.52, 2.52, 2.52, 2.52, 2.52, 2.52, 2.52, 2.52, 2.52, 2.52]}, "next_atom_beyond_those_A": 3.56, "Voronoi_volume_A3": 11.3}, "nearest_atom_to_that_site_now_A": 2.45, "Zn_to_that_A": 2.45, "over_the_lowest_form_eV": {"r²SCAN+rVV10": 0.0}}, {"form": "B", "Zn": {"neighbours_A": {"Cu": [2.53, 2.53, 2.53, 2.53, 2.53, 2.53, 2.53, 2.53, 2.54, 2.54, 2.54, 2.54]}, "next_atom_beyond_those_A": 3.56, "Voronoi_volume_A3": 11.5, "from_the_nearest_Cu_site_A": 0.0, "Bader_charge_e": 0.25}, "emptiest_Cu_site_before_it_was_emptied": {"neighbours_A": {"Cu": [2.52, 2.52, 2.52, 2.52, 2.52, 2.52, 2.52, 2.52, 2.52, 2.52, 2.52, 2.52]}, "next_atom_beyond_those_A": 3.56, "Voronoi_volume_A3": 11.3}, "nearest_atom_to_that_site_now_A": 2.48, "Zn_to_that_A": 7.55, "over_the_lowest_form_eV": {"r²SCAN+rVV10": 0.06}}, {"form": "C", "Zn": {"neighbours_A": {"Cu": [2.52, 2.53, 2.53, 2.53, 2.53, 2.53, 2.53, 2.54, 2.54, 2.54, 2.54, 2.54]}, "next_atom_beyond_those_A": 3.55, "Voronoi_volume_A3": 11.5, "from_the_nearest_Cu_site_A": 0.01, "Bader_charge_e": 0.24}, "emptiest_Cu_site_before_it_was_emptied": {"neighbours_A": {"Cu": [2.52, 2.52, 2.52, 2.52, 2.52, 2.52, 2.52, 2.52, 2.52, 2.52, 2.52, 2.52]}, "next_atom_beyond_those_A": 3.56, "Voronoi_volume_A3": 11.3}, "nearest_atom_to_that_site_now_A": 2.47, "Zn_to_that_A": 4.35, "over_the_lowest_form_eV": {"r²SCAN+rVV10": 0.07}}], "lowest_form_over_the_lowest_state_of_Zn_here_eV": {"r²SCAN+rVV10": 1.19, "rev-vdW-DF2": 1.05, "RPBE+D4": 1.63}, "main_hops": [{"hop": 1, "between_forms": ["A", "A"], "atoms_that_move_A": [["Zn", 2.37]], "Zn_at_the_top": {"neighbours_A": {"Cu": [2.33, 2.34, 2.34, 2.34, 2.72, 2.72, 2.72, 2.72]}, "next_atom_beyond_those_A": 3.3, "Voronoi_volume_A3": 14.3, "Bader_charge_e": 0.32}, "top_over_its_two_ends_eV": {"r²SCAN+rVV10": [0.62, 0.62]}, "top_over_the_lowest_form_eV": {"r²SCAN+rVV10": 0.62}}, {"hop": 2, "between_forms": ["A", "C"], "atoms_that_move_A": [["Cu", 2.45]], "Cu_at_the_top": {"neighbours_A": {"Cu": [2.32, 2.33, 2.33, 2.33, 2.7, 2.71, 2.71, 2.71]}, "next_atom_beyond_those_A": 3.26, "Voronoi_volume_A3": 14.2, "Bader_charge_e": 0.08}, "top_over_its_two_ends_eV": {"r²SCAN+rVV10": [0.84, 0.77]}, "top_over_the_lowest_form_eV": {"r²SCAN+rVV10": 0.84}}], "lowest_route_in_any_direction": {"hops_in_a_repeat": 7, "repeat_A": 2.52, "highest_hop": 2, "migration_barrier_eV": {"r²SCAN+rVV10": 0.84, "rev-vdW-DF2": 0.73, "RPBE+D4": 0.84}}}, {"defect": "Zn as an interstitial, or on a site beside an interstitial Cu atom", "not_calculated": "The learned potential put this defect's forms, and any routes that it found, over 1 eV above another's."}], "at_the_interface": [{"defect": "Zn on a site", "searched": {"PET-MAD": {"starts": 24, "forms": 8}, "r²SCAN+rVV10": {"forms": 5}}, "forms": [{"form": "A", "Zn": {"height_A": -1.53, "neighbours_A": {"Cu": [2.53, 2.53, 2.53, 2.53, 2.53, 2.53, 2.59, 2.59, 2.59]}, "next_atom_beyond_those_A": 3.22, "Voronoi_volume_A3": 14.7, "from_the_nearest_Cu_site_A": 0.1, "Bader_charge_e": 0.21}, "over_the_lowest_form_eV": {"r²SCAN+rVV10": 0.0}}], "lowest_form_over_the_lowest_state_of_Zn_here_eV": {"r²SCAN+rVV10": 0.0, "rev-vdW-DF2": 0.0, "RPBE+D4": 0.0}}, {"defect": "Zn in place of Cu, with one Cu vacancy", "searched": {"PET-MAD": {"starts": 216, "forms": 184, "paths": 799}, "r²SCAN+rVV10": {"forms": 49, "paths": 14, "further_tops_looked_at": 32}}, "forms": [{"form": "A", "Zn": {"height_A": -1.57, "neighbours_A": {"Cu": [2.52, 2.53, 2.53, 2.53, 2.54, 2.54, 2.55, 2.57]}, "next_atom_beyond_those_A": 3.23, "Voronoi_volume_A3": 16.2, "from_the_nearest_Cu_site_A": 0.06, "Bader_charge_e": 0.2}, "emptiest_Cu_site_before_it_was_emptied": {"height_A": -1.63, "neighbours_A": {"Cu": [2.5, 2.5, 2.5, 2.52, 2.52, 2.52, 2.52, 2.52, 2.52]}, "next_atom_beyond_those_A": 3.43, "Voronoi_volume_A3": 14.2}, "nearest_atom_to_that_site_now_A": 2.44, "Zn_to_that_A": 2.51, "over_the_lowest_form_eV": {"r²SCAN+rVV10": 0.0}}, {"form": "B", "Zn": {"height_A": -1.57, "neighbours_A": {"Cu": [2.52, 2.53, 2.53, 2.53, 2.54, 2.54, 2.55, 2.57]}, "next_atom_beyond_those_A": 3.23, "Voronoi_volume_A3": 16.2, "from_the_nearest_Cu_site_A": 0.06, "Bader_charge_e": 0.2}, "emptiest_Cu_site_before_it_was_emptied": {"height_A": -1.63, "neighbours_A": {"Cu": [2.5, 2.5, 2.5, 2.51, 2.52, 2.52, 2.52, 2.52, 2.52]}, "next_atom_beyond_those_A": 3.28, "Voronoi_volume_A3": 14.2}, "nearest_atom_to_that_site_now_A": 2.45, "Zn_to_that_A": 2.51, "over_the_lowest_form_eV": {"r²SCAN+rVV10": 0.01}}, {"form": "C", "Zn": {"height_A": -1.57, "neighbours_A": {"Cu": [2.52, 2.53, 2.53, 2.53, 2.54, 2.54, 2.54, 2.57]}, "next_atom_beyond_those_A": 3.24, "Voronoi_volume_A3": 16.2, "from_the_nearest_Cu_site_A": 0.06, "Bader_charge_e": 0.2}, "emptiest_Cu_site_before_it_was_emptied": {"height_A": -1.63, "neighbours_A": {"Cu": [2.5, 2.5, 2.5, 2.51, 2.52, 2.52, 2.52, 2.52, 2.52]}, "next_atom_beyond_those_A": 3.28, "Voronoi_volume_A3": 14.2}, "nearest_atom_to_that_site_now_A": 2.45, "Zn_to_that_A": 2.5, "over_the_lowest_form_eV": {"r²SCAN+rVV10": 0.01}}, {"form": "D", "Zn": {"height_A": -1.52, "neighbours_A": {"Cu": [2.52, 2.52, 2.52, 2.53, 2.53, 2.53, 2.6, 2.6, 2.6]}, "next_atom_beyond_those_A": 3.21, "Voronoi_volume_A3": 14.7, "from_the_nearest_Cu_site_A": 0.11, "Bader_charge_e": 0.23}, "emptiest_Cu_site_before_it_was_emptied": {"height_A": -1.63, "neighbours_A": {"Cu": [2.5, 2.5, 2.5, 2.52, 2.52, 2.52, 2.52, 2.52, 2.52]}, "next_atom_beyond_those_A": 3.43, "Voronoi_volume_A3": 14.2}, "nearest_atom_to_that_site_now_A": 2.44, "Zn_to_that_A": 5.03, "over_the_lowest_form_eV": {"r²SCAN+rVV10": 0.03}}, {"form": "E", "Zn": {"height_A": -1.56, "neighbours_A": {"Cu": [2.52, 2.52, 2.53, 2.53, 2.54, 2.54, 2.57, 2.57, 2.57]}, "next_atom_beyond_those_A": 3.24, "Voronoi_volume_A3": 14.7, "from_the_nearest_Cu_site_A": 0.06, "Bader_charge_e": 0.2}, "emptiest_Cu_site_before_it_was_emptied": {"height_A": -3.66, "neighbours_A": {"Cu": [2.5, 2.5, 2.5, 2.51, 2.51, 2.51, 2.52, 2.52, 2.52, 2.52, 2.52, 2.52]}, "next_atom_beyond_those_A": 3.55, "Voronoi_volume_A3": 11.2}, "nearest_atom_to_that_site_now_A": 2.44, "Zn_to_that_A": 3.58, "over_the_lowest_form_eV": {"r²SCAN+rVV10": 0.19}}], "lowest_form_over_the_lowest_state_of_Zn_here_eV": {"r²SCAN+rVV10": 0.9, "rev-vdW-DF2": 0.78, "RPBE+D4": 1.11}, "main_hops": [{"hop": 1, "between_forms": ["C", "B"], "atoms_that_move_A": [["Zn", 2.49]], "Zn_at_the_top": {"height_A": -1.52, "neighbours_A": {"Cu": [2.32, 2.37, 2.39, 2.74, 2.74]}, "next_atom_beyond_those_A": 3.22, "Voronoi_volume_A3": 18.8, "Bader_charge_e": 0.28}, "top_over_its_two_ends_eV": {"r²SCAN+rVV10": [0.64, 0.64]}, "top_over_the_lowest_form_eV": {"r²SCAN+rVV10": 0.65}}, {"hop": 2, "between_forms": ["E", "B"], "atoms_that_move_A": [["Cu", 2.39]], "Cu_at_the_top": {"height_A": -2.6, "neighbours_A": {"Cu": [2.34, 2.34, 2.35, 2.35, 2.69, 2.7, 2.71], "Zn": [2.72]}, "next_atom_beyond_those_A": 3.26, "Voronoi_volume_A3": 15.1, "Bader_charge_e": 0.03}, "top_over_its_two_ends_eV": {"r²SCAN+rVV10": [0.46, 0.65]}, "top_over_the_lowest_form_eV": {"r²SCAN+rVV10": 0.66}}, {"hop": 3, "between_forms": ["one that isn't listed", "one that isn't listed"], "atoms_that_move_A": [["Cu", 2.42]], "Cu_at_the_top": {"height_A": -2.61, "neighbours_A": {"Cu": [2.34, 2.34, 2.35, 2.7, 2.71, 2.71, 2.72], "Zn": [2.37]}, "next_atom_beyond_those_A": 3.25, "Voronoi_volume_A3": 15.2, "Bader_charge_e": 0.02}, "top_over_the_lowest_form_eV": {"r²SCAN+rVV10": 0.66}}, {"hop": 4, "between_forms": ["one that isn't listed", "one that isn't listed"], "atoms_that_move_A": [["Cu", 2.39]], "Cu_at_the_top": {"height_A": -2.59, "neighbours_A": {"Cu": [2.34, 2.34, 2.35, 2.35, 2.69, 2.7, 2.71], "Zn": [2.72]}, "next_atom_beyond_those_A": 3.26, "Voronoi_volume_A3": 15.1, "Bader_charge_e": 0.03}, "top_over_the_lowest_form_eV": {"r²SCAN+rVV10": 0.66}}, {"hop": 5, "between_forms": ["C", "E"], "atoms_that_move_A": [["Cu", 2.39]], "Cu_at_the_top": {"height_A": -2.59, "neighbours_A": {"Cu": [2.34, 2.34, 2.35, 2.35, 2.69, 2.71, 2.71], "Zn": [2.72]}, "next_atom_beyond_those_A": 3.26, "Voronoi_volume_A3": 15.2, "Bader_charge_e": 0.03}, "top_over_its_two_ends_eV": {"r²SCAN+rVV10": [0.65, 0.47]}, "top_over_the_lowest_form_eV": {"r²SCAN+rVV10": 0.66}}], "lowest_route_along_[-101]": {"hops_in_a_repeat": 22, "repeat_A": {"[-101]": 7.55, "[1-21]": 4.36}, "highest_hop": 5, "migration_barrier_eV": {"r²SCAN+rVV10": 0.66, "rev-vdW-DF2": 0.59, "RPBE+D4": 0.77}}, "lowest_route_along_[1-21]": {"hops_in_a_repeat": 22, "repeat_A": {"[-101]": 7.55, "[1-21]": 4.36}, "highest_hop": 5, "migration_barrier_eV": {"r²SCAN+rVV10": 0.66, "rev-vdW-DF2": 0.59, "RPBE+D4": 0.77}}}, {"defect": "Zn as an interstitial, or on a site beside an interstitial Cu atom", "searched": {"PET-MAD": {"starts": 146, "forms": 54, "paths": 990}, "r²SCAN+rVV10": {"forms": 23, "paths": 8, "further_tops_looked_at": 48}}, "forms": [{"form": "A", "Zn": {"height_A": -1.55, "neighbours_A": {"Cu": [2.51, 2.51, 2.53, 2.53, 2.55, 2.55, 2.6, 2.6, 2.65]}, "next_atom_beyond_those_A": 3.28, "Voronoi_volume_A3": 15.2, "from_the_nearest_Cu_site_A": 0.08, "Bader_charge_e": 0.23}, "Cu_atom_farthest_off_a_site": {"height_A": 0.01, "neighbours_A": {"C": [2.3, 2.31, 2.31, 2.31, 2.31, 2.31], "Cu": [2.33, 2.33, 2.34]}, "next_atom_beyond_those_A": 3.28, "Voronoi_volume_A3": 13.1, "from_the_nearest_Cu_site_A": 2.18}, "Zn_to_that_A": 3.28, "host_atoms_well_off_their_sites": 1, "over_the_lowest_form_eV": {"r²SCAN+rVV10": 0.0}}, {"form": "B", "Zn": {"height_A": -1.56, "neighbours_A": {"Cu": [2.52, 2.53, 2.53, 2.53, 2.54, 2.54, 2.61, 2.61, 2.61]}, "next_atom_beyond_those_A": 3.34, "Voronoi_volume_A3": 15.2, "from_the_nearest_Cu_site_A": 0.06, "Bader_charge_e": 0.22}, "Cu_atom_farthest_off_a_site": {"height_A": 0.01, "neighbours_A": {"C": [2.16, 2.17, 2.34, 2.35, 2.51, 2.52], "Cu": [2.31, 2.34, 2.34]}, "next_atom_beyond_those_A": 3.07, "Voronoi_volume_A3": 13.3, "from_the_nearest_Cu_site_A": 2.15}, "Zn_to_that_A": 3.35, "host_atoms_well_off_their_sites": 1, "over_the_lowest_form_eV": {"r²SCAN+rVV10": 0.02}}, {"form": "C", "Zn": {"height_A": -0.11, "neighbours_A": {"C": [2.2, 2.22, 2.57, 2.59], "Cu": [2.3, 2.3, 2.31]}, "next_atom_beyond_those_A": 2.89, "Voronoi_volume_A3": 14.4, "from_the_nearest_Cu_site_A": 2.09, "Bader_charge_e": 0.47}, "over_the_lowest_form_eV": {"r²SCAN+rVV10": 0.39}}, {"form": "D", "Zn": {"height_A": -0.09, "neighbours_A": {"C": [2.28, 2.29, 2.47, 2.48, 2.65, 2.65], "Cu": [2.31, 2.31, 2.31]}, "next_atom_beyond_those_A": 3.11, "Voronoi_volume_A3": 14.3, "from_the_nearest_Cu_site_A": 2.11, "Bader_charge_e": 0.48}, "over_the_lowest_form_eV": {"r²SCAN+rVV10": 0.4}}], "lowest_form_over_the_lowest_state_of_Zn_here_eV": {"r²SCAN+rVV10": 0.95, "rev-vdW-DF2": 0.89, "RPBE+D4": 1.45}, "main_hops": [{"hop": 1, "between_forms": ["one that isn't listed", "one that isn't listed"], "atoms_that_move_A": [["Zn", 2.5]], "Zn_at_the_top": {"height_A": -0.14, "neighbours_A": {"C": [2.13, 2.32, 2.55, 2.63], "Cu": [2.25, 2.25, 2.47]}, "next_atom_beyond_those_A": 2.84, "Voronoi_volume_A3": 14.5, "Bader_charge_e": 0.46}, "top_over_the_lowest_form_eV": {"r²SCAN+rVV10": 0.4}}, {"hop": 2, "between_forms": ["one that isn't listed", "one that isn't listed"], "atoms_that_move_A": [["Zn", 2.52]], "Zn_at_the_top": {"height_A": -0.12, "neighbours_A": {"C": [2.22, 2.3, 2.46, 2.61, 2.76], "Cu": [2.25, 2.26, 2.59, 2.69]}, "next_atom_beyond_those_A": 2.82, "Voronoi_volume_A3": 14.4, "Bader_charge_e": 0.46}, "top_over_the_lowest_form_eV": {"r²SCAN+rVV10": 0.41}}, {"hop": 3, "between_forms": ["D", "one that isn't listed"], "atoms_that_move_A": [["Zn", 1.43]], "Zn_at_the_top": {"height_A": -0.1, "neighbours_A": {"Cu": [2.26, 2.26, 2.5], "C": [2.28, 2.35, 2.41, 2.54, 2.59, 2.66]}, "next_atom_beyond_those_A": 2.83, "Voronoi_volume_A3": 14.2, "Bader_charge_e": 0.47}, "top_over_the_lowest_form_eV": {"r²SCAN+rVV10": 0.42}}, {"hop": 4, "between_forms": ["D", "C"], "atoms_that_move_A": [["Zn", 2.52]], "Zn_at_the_top": {"height_A": -0.1, "neighbours_A": {"Cu": [2.26, 2.26, 2.6, 2.72], "C": [2.33, 2.38, 2.41, 2.5, 2.52, 2.58]}, "next_atom_beyond_those_A": 3.19, "Voronoi_volume_A3": 14.2, "Bader_charge_e": 0.47}, "top_over_its_two_ends_eV": {"r²SCAN+rVV10": [0.03, 0.03]}, "top_over_the_lowest_form_eV": {"r²SCAN+rVV10": 0.42}}], "lowest_route_along_[-101]": {"hops_in_a_repeat": 7, "repeat_A": {"[-101]": 7.55, "[1-21]": 4.36}, "highest_hop": 4, "migration_barrier_eV": {"r²SCAN+rVV10": 0.42, "rev-vdW-DF2": 0.35}}, "lowest_route_along_[1-21]": {"hops_in_a_repeat": 7, "repeat_A": {"[-101]": 7.55, "[1-21]": 4.36}, "highest_hop": 4, "migration_barrier_eV": {"r²SCAN+rVV10": 0.42, "rev-vdW-DF2": 0.35}}}], "result": {"in the perfect crystal": {"carried_in_r²SCAN+rVV10_by": "Zn in place of Cu, with one Cu vacancy", "activation_energy_eV": {"r²SCAN+rVV10": 2.03, "rev-vdW-DF2": 1.78, "RPBE+D4": 2.46}}, "along [-101]": {"carried_in_r²SCAN+rVV10_by": "Zn as an interstitial, or on a site beside an interstitial Cu atom", "activation_energy_eV": {"r²SCAN+rVV10": 1.37, "rev-vdW-DF2": 1.24}}, "along [1-21]": {"carried_in_r²SCAN+rVV10_by": "Zn as an interstitial, or on a site beside an interstitial Cu atom", "activation_energy_eV": {"r²SCAN+rVV10": 1.37, "rev-vdW-DF2": 1.24}}, "segregation_energy_eV_negative_if_bound": {"r²SCAN+rVV10": -0.19, "rev-vdW-DF2": -0.19, "RPBE+D4": -0.29}, "easiest_top_over_the_lowest_state_in_the_perfect_crystal_eV": {"r²SCAN+rVV10": 1.18, "rev-vdW-DF2": 1.05}, "easiest_direction_less_the_perfect_crystal_eV": {"r²SCAN+rVV10": -0.66, "rev-vdW-DF2": -0.54}, "agreement": "The methods agree on the sign. In r²SCAN+rVV10 and rev-vdW-DF2 the activation energy is lower along the interface. They span 0.12 eV, or 18% of the largest.", "with_the_segregation_energy_counted": {"about": "That difference plus the segregation energy is the change in the activation energy of the flux of Zn, while it's dilute and in equilibrium with the perfect crystal. A strongly bound one soon fills its sites, and then gains less.", "easiest_direction_less_the_perfect_crystal_eV": {"r²SCAN+rVV10": -0.85, "rev-vdW-DF2": -0.73}, "agreement": "The methods agree on the sign. In r²SCAN+rVV10 and rev-vdW-DF2 that flux has a lower activation energy along the interface. They span 0.12 eV, or 14% of the largest."}, "log10_rates": {"about": "The common logarithm of (kT/h) exp(−E/kT), per second, with that activation energy as E. The prefactor is assumed, and entropies and correlation are left out, so it may be off by a few powers of ten.", "at_100_C": {"easiest direction": {"r²SCAN+rVV10": -5.6, "rev-vdW-DF2": -3.9, "spread": 1.7}, "perfect crystal": {"r²SCAN+rVV10": -14.5, "rev-vdW-DF2": -11.2, "RPBE+D4": -20.3, "spread": 9.1}}, "at_400_C": {"easiest direction": {"r²SCAN+rVV10": 2.9, "rev-vdW-DF2": 3.9, "spread": 1.0}, "perfect crystal": {"r²SCAN+rVV10": -2.1, "rev-vdW-DF2": -0.2, "RPBE+D4": -5.3, "spread": 5.1}}}}, "structures": {"of": "Zn as an interstitial, or on a site beside an interstitial Cu atom, at the interface, relaxed in r²SCAN+rVV10", "cell_A": [[7.5521, 4.3602, 0.0], [-7.5521, 4.3602, 0.0], [0.0, 0.0, 22.0995]], "interface_at_z_A": 11.05, "symbols": "C C C C C C C C C C C C C C C C C C C C C C C C C C Cu Cu Cu Cu Cu Cu Cu Cu Cu Cu Cu Cu C C C C C C C C C C C C C C C C C C C C C C C C C C Cu Cu Cu Cu Cu Cu Cu Cu Cu Cu Cu Cu Cu Cu Cu Cu Cu Cu Cu Cu Cu Cu Cu Cu Cu Cu Cu Cu Cu Cu Cu Cu Cu Cu Cu Cu Cu Cu Cu Cu Cu Cu Cu Cu Cu Cu Cu Cu Cu Cu Cu Cu Cu Cu Cu Cu Cu Cu Cu Cu Cu Cu Cu Cu Cu Cu Cu Cu Cu Cu Cu Cu Zn", "lowest_form_A": [[5.22, 5.0, 16.0], [4.83, 3.66, 16.0], [2.9, 5.67, 15.99], [2.51, 4.33, 15.99], [3.48, 3.32, 15.99], [3.09, 1.98, 15.99], [0.57, 6.34, 15.98], [0.19, 5.0, 15.98], [1.15, 3.99, 15.98], [0.77, 2.65, 15.99], [1.73, 1.64, 15.99], [1.35, 0.3, 15.99], [5.8, 2.65, 15.99], [5.41, 1.31, 15.99], [6.38, 0.3, 15.98], [6.0, -1.04, 15.99], [6.96, -2.05, 15.99], [6.58, -3.39, 16.0], [7.54, 4.33, 15.99], [7.16, 2.98, 15.99], [4.06, 0.97, 15.99], [3.67, -0.37, 15.99], [4.64, -1.38, 15.99], [4.25, 6.0, 16.0], [2.32, -0.7, 15.99], [1.93, 6.67, 15.99], [3.96, 5.72, 19.25], [2.7, -0.82, 19.25], [0.18, 7.9, 19.25], [6.48, -3.0, 19.25], [5.22, -0.82, 19.25], [1.45, 1.36, 19.25], [0.19, 3.54, 19.26], [6.48, 1.36, 19.26], [3.96, 1.36, 19.25], [2.7, 3.54, 19.25], [1.44, 5.73, 19.26], [5.22, 3.54, 19.25], [5.22, 4.98, 12.76], [3.87, 4.65, 12.77], [2.91, 5.65, 12.81], [1.55, 5.32, 12.89], [3.48, 3.3, 12.77], [2.13, 2.96, 12.8], [0.58, 6.33, 12.9], [6.77, 1.63, 12.89], [1.16, 3.97, 12.88], [7.35, -0.73, 12.88], [1.74, 1.63, 12.76], [0.38, 1.29, 12.78], [5.8, 2.64, 12.82], [4.45, 2.3, 12.77], [6.38, 0.28, 12.88], [5.02, -0.05, 12.8], [6.96, -2.07, 12.81], [5.61, -2.4, 12.77], [7.55, 4.31, 12.79], [6.19, 3.98, 12.78], [4.06, 0.96, 12.76], [2.71, 0.62, 12.74], [4.64, -1.39, 12.77], [3.29, -1.73, 12.77], [2.32, -0.72, 12.77], [0.97, 7.67, 12.82], [5.22, 5.0, 21.27], [3.96, -1.54, 21.27], [1.44, 7.18, 21.27], [0.19, 0.64, 21.27], [6.48, -1.54, 21.27], [2.7, 0.64, 21.27], [1.44, 2.82, 21.27], [0.19, 5.0, 21.27], [5.22, 0.64, 21.27], [3.96, 2.82, 21.27], [2.7, 5.0, 21.27], [6.48, 2.82, 21.27], [6.48, 4.27, 1.2], [5.23, -2.27, 1.2], [2.71, 6.45, 1.2], [1.45, -0.09, 1.2], [0.19, 2.09, 1.2], [3.97, -0.09, 1.2], [2.7, 2.09, 1.21], [1.45, 4.27, 1.2], [6.48, -0.09, 1.2], [5.22, 2.09, 1.21], [3.96, 4.27, 1.2], [0.19, 6.45, 1.2], [0.19, 7.9, 3.24], [6.48, -3.0, 3.25], [3.97, 5.73, 3.25], [2.71, -0.81, 3.25], [1.45, 1.36, 3.25], [5.23, -0.81, 3.24], [3.96, 1.37, 3.25], [2.7, 3.54, 3.24], [0.19, 3.54, 3.23], [6.48, 1.37, 3.23], [5.22, 3.55, 3.25], [1.45, 5.73, 3.23], [1.46, 7.18, 5.27], [0.19, 0.62, 5.3], [5.22, 5.0, 5.31], [3.98, -1.54, 5.3], [2.71, 0.64, 5.31], [6.48, -1.55, 5.27], [5.22, 0.64, 5.27], [3.95, 2.82, 5.3], [1.45, 2.81, 5.27], [0.19, 4.99, 5.25], [6.47, 2.82, 5.27], [2.71, 5.0, 5.27], [2.73, 6.46, 7.31], [1.46, -0.1, 7.35], [6.48, 4.26, 7.34], [5.24, -2.26, 7.35], [3.98, -0.08, 7.35], [0.19, 2.07, 7.31], [6.48, -0.09, 7.27], [5.21, 2.1, 7.31], [2.7, 2.1, 7.35], [1.45, 4.27, 7.27], [0.19, 6.45, 7.27], [3.95, 4.28, 7.35], [3.99, 5.74, 9.37], [2.74, -0.81, 9.38], [6.49, -3.0, 9.37], [5.25, -0.8, 9.38], [1.45, 1.36, 9.38], [0.19, 3.5, 9.26], [6.45, 1.38, 9.27], [3.96, 1.38, 9.38], [2.69, 3.56, 9.39], [1.5, 5.74, 9.27], [5.2, 3.55, 9.37], [0.2, 4.99, 11.06], [0.2, 7.88, 9.49]], "top_of_the_easiest_route_A": [[5.22, 5.0, 16.0], [4.83, 3.66, 16.0], [2.9, 5.67, 15.99], [2.51, 4.33, 15.99], [3.48, 3.32, 15.99], [3.09, 1.98, 15.99], [0.57, 6.34, 15.98], [0.19, 5.0, 15.98], [1.15, 3.99, 15.98], [0.77, 2.65, 15.99], [1.73, 1.64, 15.99], [1.35, 0.3, 15.99], [5.8, 2.65, 15.99], [5.41, 1.31, 15.99], [6.38, 0.3, 15.98], [6.0, -1.04, 15.99], [6.96, -2.05, 15.99], [6.58, -3.39, 16.0], [7.54, 4.33, 15.99], [7.16, 2.98, 15.99], [4.06, 0.97, 15.99], [3.67, -0.37, 15.99], [4.64, -1.38, 15.99], [4.25, 6.0, 16.0], [2.32, -0.7, 15.99], [1.93, 6.67, 15.99], [3.96, 5.72, 19.25], [2.7, -0.82, 19.25], [0.18, 7.9, 19.25], [6.48, -3.0, 19.25], [5.22, -0.82, 19.25], [1.45, 1.36, 19.25], [0.19, 3.54, 19.26], [6.48, 1.36, 19.26], [3.96, 1.36, 19.25], [2.7, 3.54, 19.25], [1.44, 5.73, 19.26], [5.22, 3.54, 19.25], [5.22, 5.0, 12.81], [3.87, 4.66, 12.86], [2.9, 5.66, 12.96], [1.54, 5.33, 12.94], [3.48, 3.32, 12.79], [2.12, 2.99, 12.78], [0.57, 6.34, 12.94], [6.77, 1.64, 12.82], [1.15, 3.99, 12.82], [7.35, -0.7, 12.77], [1.74, 1.65, 12.79], [0.38, 1.31, 12.79], [5.8, 2.65, 12.79], [4.45, 2.32, 12.76], [6.38, 0.3, 12.78], [5.03, -0.03, 12.79], [6.97, -2.04, 12.76], [5.61, -2.38, 12.8], [7.54, 4.33, 12.84], [6.19, 3.99, 12.8], [4.06, 0.98, 12.79], [2.71, 0.65, 12.85], [4.65, -1.37, 12.86], [3.3, -1.71, 12.97], [2.32, -0.69, 12.96], [0.95, 7.69, 12.95], [5.22, 5.0, 21.26], [3.96, -1.55, 21.27], [1.45, 7.18, 21.27], [0.19, 0.64, 21.27], [6.48, -1.55, 21.27], [2.71, 0.63, 21.26], [1.45, 2.81, 21.27], [0.19, 5.0, 21.27], [5.22, 0.64, 21.27], [3.96, 2.81, 21.27], [2.71, 4.99, 21.27], [6.48, 2.82, 21.27], [6.48, 4.27, 1.2], [5.23, -2.27, 1.2], [2.71, 6.45, 1.19], [1.45, -0.09, 1.19], [0.19, 2.09, 1.2], [3.97, -0.09, 1.2], [2.71, 2.08, 1.2], [1.45, 4.26, 1.2], [6.49, -0.09, 1.2], [5.23, 2.09, 1.2], [3.97, 4.27, 1.2], [0.2, 6.45, 1.19], [0.19, 7.9, 3.22], [6.48, -3.0, 3.25], [3.98, 5.72, 3.23], [2.72, -0.82, 3.22], [1.45, 1.35, 3.23], [5.24, -0.82, 3.23], [3.98, 1.36, 3.24], [2.71, 3.53, 3.23], [0.2, 3.53, 3.24], [6.49, 1.36, 3.23], [5.22, 3.54, 3.25], [1.46, 5.71, 3.22], [1.45, 7.17, 5.23], [0.18, 0.63, 5.27], [5.22, 4.99, 5.3], [3.99, -1.55, 5.24], [2.72, 0.63, 5.26], [6.49, -1.55, 5.3], [5.26, 0.64, 5.27], [3.97, 2.8, 5.3], [1.46, 2.78, 5.27], [0.2, 4.99, 5.26], [6.48, 2.82, 5.27], [2.72, 4.97, 5.25], [2.72, 6.44, 7.22], [1.44, -0.1, 7.26], [6.49, 4.26, 7.35], [5.23, -2.27, 7.34], [4.02, -0.08, 7.26], [0.19, 2.07, 7.33], [6.52, -0.09, 7.33], [5.25, 2.1, 7.33], [2.72, 2.06, 7.33], [1.47, 4.22, 7.26], [0.19, 6.46, 7.26], [3.97, 4.27, 7.34], [3.94, 5.74, 9.36], [2.78, -0.73, 9.16], [6.49, -3.02, 9.38], [5.25, -0.82, 9.36], [1.46, 1.35, 9.36], [0.19, 3.5, 9.36], [6.5, 1.36, 9.36], [4.0, 1.38, 9.36], [2.72, 3.52, 9.36], [1.41, 5.62, 9.16], [5.25, 3.55, 9.38], [0.25, 7.87, 9.36], [2.16, 6.76, 10.95]]}, "notes_on_the_results": {"doubts": ["For Zn as an interstitial, or on a site beside an interstitial Cu atom, at the interface: in RPBE+D4, the program warns that its dispersion energy at its lowest form may not compare with other structures'.", "For Zn as an interstitial, or on a site beside an interstitial Cu atom, at the interface: in RPBE+D4, the point that the search took for its top along [-101] lies under its lowest form or another point of that route, so no barrier is given, nor any value that this route might decide.", "For Zn as an interstitial, or on a site beside an interstitial Cu atom, at the interface: in RPBE+D4, the program warns that its dispersion energy at its highest point along [-101] may not compare with other structures'.", "For Zn as an interstitial, or on a site beside an interstitial Cu atom, at the interface: in RPBE+D4, the point that the search took for its top along [1-21] lies under its lowest form or another point of that route, so no barrier is given, nor any value that this route might decide.", "For Zn as an interstitial, or on a site beside an interstitial Cu atom, at the interface: in RPBE+D4, the program warns that its dispersion energy at its highest point along [1-21] may not compare with other structures'."]}, "run_times": ["r²SCAN+rVV10 stresses of the perfect crystal, for its lattice, in the DFT code (1 atoms): 5 s on 16 vCPUs (AMD EPYC).", "search for forms and paths on the learned potential PET-MAD, 28 runs (107 to 137 atoms): 3 to 3,295 s each on 8 vCPUs (AMD EPYC, Intel Xeon).", "search for forms and paths on the learned potential PET-MAD, 2 runs (135 to 137 atoms): 2,675 to 5,280 s each on 16 vCPUs (AMD EPYC).", "force constants on the learned potential PET-MAD, from which DFT's optimiser starts, 24 runs (135 to 137 atoms): 39 to 549 s each on 8 vCPUs (AMD EPYC, Intel Xeon).", "r²SCAN+rVV10 relaxations of forms, paths and saddles in the DFT code, 30 runs (135 to 137 atoms): 9 to 328 s each on one H100.", "r²SCAN+rVV10 single point, with a search for lower electronic states, in the DFT code, 25 runs (107 to 137 atoms): 33 to 60 s each on one H100.", "rev-vdW-DF2 stresses of the perfect crystal, for its lattice, in the DFT code (1 atoms): 6 s on 16 vCPUs (AMD EPYC).", "rev-vdW-DF2 single point, with a search for lower electronic states, in the DFT code, 9 runs (135 to 137 atoms): 21 to 31 s each on one H100.", "RPBE+D4 stresses of the perfect crystal, for its lattice, in the DFT code (1 atoms): 6 s on 16 vCPUs (AMD EPYC).", "RPBE+D4 single point, with a search for lower electronic states, in the DFT code, 9 runs (135 to 137 atoms): 20 to 26 s each on one H100.", "r²SCAN+rVV10 relaxations of forms, paths and saddles in the DFT code, 14 runs (107 to 137 atoms): 163 to 1,913 s each on 8 vCPUs (AMD EPYC 9755).", "r²SCAN+rVV10 single point, with a search for lower electronic states, in the DFT code, 2 runs (108 to 136 atoms): 32 to 34 s each on one H200.", "rev-vdW-DF2 single point, with a search for lower electronic states, in the DFT code (136 atoms): 27 s on one H200.", "RPBE+D4 single point, with a search for lower electronic states, in the DFT code (136 atoms): 23 s on one H200.", "rev-vdW-DF2 single point, with a search for lower electronic states, in the DFT code, 5 runs (107 to 108 atoms): 473 to 720 s each on 8 vCPUs (AMD EPYC, AMD EPYC 9755).", "RPBE+D4 single point, with a search for lower electronic states, in the DFT code, 5 runs (107 to 108 atoms): 356 to 748 s each on 8 vCPUs (AMD EPYC, AMD EPYC 9755)."]}